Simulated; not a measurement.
{"formula": "Ca2MnAs2", "space_group": "Cmc2_1", "property": "lattice thermal conductivity", "of": {"temperature_K": 300}, "method": {"name": "the phonons' Boltzmann equation with three-phonon, four-phonon and isotope scattering but none by spins, and wave-like tunnelling between branches, on forces from r²SCAN", "program": "The DFT code, phono3py 4.13 and FourPhonon 1.3, with our own scripts for the force constants", "known_error": "In our test of r²SCAN near 300 K on 44 crystals that are bonded in three dimensions, it lay typically 13% above single crystals' measured values and 50% above polycrystals', and one in ten was off by a factor of 2. None of those was a metal or a magnet, or held hydrogen."}, "notes": ["The crystal is taken as perfectly ordered, and any mixing of its elements on one kind of site, as in a solid solution, would usually lower the conductivity, and greatly if their masses differ widely.", "The conductivity is a mean over directions, for the perfect lattice as it is at 0 K, whether or not that survives to this temperature.", "The force constants were fitted to the forces in 70 randomly displaced supercells, with Born charges found by perturbation theory with PBEsol+U, on the crystal as relaxed in that, with a U of 3.9 eV on Mn.", "The strongest bonds set the cubic forces' share, which says little of a loosely held atom.", "The carriers' medians are weighted by the heat that each mode carries, and that of the free path needn't be the product of the other two. These medians follow whichever modes still carry the heat, so more scattering can raise them.", "Branches are counted from the lowest at each wavevector.", "The phonons' mesh has 810 wavevectors, and a listed mode's share of the heat is that of all its equivalent wavevectors together. The modes nearest Γ also stand for the longer waves that the mesh misses, so their shares, and those of the lowest frequencies, depend on the mesh.", "Tunnelling between branches is in the conductivity, and is left out of the shares of the heat and of the medians.", "An element's sites are numbered in the order in which the structure lists them.", "The heat capacity and the diffusivity too are the vibrations' alone.", "Wavevectors q are in the reciprocal axes of the conventional cell. After ≡ comes the shortest equivalent one.", "The remaining notes are on the crystal's structure and ground state.", "r²SCAN can choose the wrong magnetic order, or give one to a crystal that really has none."], "caution": "The crystal's structure or ground state is in some doubt; see the notes after the results.", "structure": {"cell": {"a": 4.225, "b": 15.911, "c": 7.267}, "sites": [["Ca", "4a", 0, 0.0343, 0], ["Ca", "4a", 0, 0.2038, 0.3388], ["Mn", "4a", 0, 0.4058, 0.1506], ["As", "4a", 0, 0.1717, 0.7393], ["As", "4a", 0, 0.4387, 0.7953]], "relaxed_in": "r²SCAN", "starting_structure": "a calculated one from the Alexandria database"}, "values": {"conductivity_W_per_m_K": 3.0, "conductivity_by_axis_W_per_m_K": {"a": 3.8, "b": 2.3, "c": 3.0}, "isotopically_pure_conductivity_W_per_m_K": 3.0, "conductivity_in_100_nm_grains_W_per_m_K": 2.2, "conductivity_by_axis_within_one_100_nm_grain_W_per_m_K": {"a": 2.8, "b": 1.5, "c": 2.2}, "frequency_below_which_heat_is_carried_in_100_nm_grains_cm-1": {"50%": 64, "90%": 150}, "percent_of_heat_by_the_lowest_three_branches_in_100_nm_grains": 64, "lattice_thermal_diffusivity_mm2_per_s": 1.9, "isochoric_heat_capacity_MJ_per_m3_K": 1.61, "heat_carriers": {"median_free_path_nm": 24, "median_speed_km_per_s": 2.3, "median_lifetime_ps": 8.6, "percent_of_heat_capacity_that_carries_half_the_heat": 1.2}, "frequency_below_which_heat_is_carried_cm-1": {"50%": 51, "90%": 129}, "percent_of_heat_by_frequency_cm-1": {"0 to 20": 9, "20 to 40": 30, "40 to 60": 18, "60 to 80": 14, "80 to 100": 10, "100 to 120": 7, "120 to 140": 3, "140 to 160": 3, "160 to 180": 2, "over 180": 4}, "percent_of_heat_by_branch": {"1": 25, "2": 22, "3": 26, "4": 4, "5": 4, "6": 4, "7 to 30": 15}, "modes_that_carry_the_most_heat": [{"branch": 3, "at": "q = (0, 1/3, 1/9)", "equivalent_wavevectors": 4, "frequency_cm-1": 40, "speed_km_per_s": 4.4, "lifetime_ps": 25, "percent_of_heat": 2.5}, {"branch": 3, "at": "q = (1/15, 0, 0)", "equivalent_wavevectors": 2, "frequency_cm-1": 27, "speed_km_per_s": 5.0, "lifetime_ps": 41, "percent_of_heat": 2.4}, {"branch": 3, "at": "q = (0, 0, 1/9)", "equivalent_wavevectors": 2, "frequency_cm-1": 21, "speed_km_per_s": 4.0, "lifetime_ps": 62, "percent_of_heat": 2.2}, {"branch": 3, "at": "q = (1/15, 0, 1/9)", "equivalent_wavevectors": 4, "frequency_cm-1": 37, "speed_km_per_s": 4.9, "lifetime_ps": 22, "percent_of_heat": 2.2}, {"branch": 2, "at": "q = (1/15, 1/3, 1/9)", "equivalent_wavevectors": 8, "frequency_cm-1": 28, "speed_km_per_s": 2.8, "lifetime_ps": 30, "percent_of_heat": 2.0}, {"branch": 1, "at": "q = (1/15, 0, 1/9)", "equivalent_wavevectors": 4, "frequency_cm-1": 18, "speed_km_per_s": 2.4, "lifetime_ps": 81, "percent_of_heat": 2.0}, {"branch": 1, "at": "q = (0, 0, 1/9)", "equivalent_wavevectors": 2, "frequency_cm-1": 14, "speed_km_per_s": 2.6, "lifetime_ps": 120, "percent_of_heat": 1.9}, {"branch": 3, "at": "q = (0, 1/3, 0)", "equivalent_wavevectors": 2, "frequency_cm-1": 32, "speed_km_per_s": 4.5, "lifetime_ps": 28, "percent_of_heat": 1.9}], "heat_capacity_weighted_anharmonic_linewidth_percent_of_frequency": 1.3, "cubic_forces_at_classical_thermal_displacements_percent_of_harmonic": 19, "four_phonon_percent_of_heat_carrying_phonons_scattering": 5, "tunnelling_percent_of_conductivity": 4}, "ground_state": {"method": "r²SCAN", "program": "dft", "energy_above_hull_meV_per_atom": 0, "magnetic_order": "antiferromagnetic"}, "notes_on_the_results": {"notes": ["The forces are those of the antiferromagnetic state that was calculated, at 0 K. Its spins then have less symmetry than the crystal, so the fit averages the force constants over their domains, and misses the harmonic forces by 0.3%. Heat that the spins carry is left out, and so is their scattering of phonons. That scattering would lower the lattice's part, above all where the spins are disordered. In our test at 300 K, MnF₂, MnO and MnTe, and NiO and Fe₂O₃ with a U, came out at 0.7 to 1.4 times their measured conductivities, but Cr₂O₃ at 3.4 times.", "The conductivity would be 6% higher without four-phonon scattering, and unchanged in the relaxation-time approximation.", "Our own correction for the longest sound waves, which phono3py's mesh samples poorly, gives 11% of the conductivity.", "The grains' walls are taken to scatter every phonon. The conductivity in grains includes 0.14 W/(m K) of tunnelling, which was calculated again with the walls' scattering added to the modes' widths. The values by axis within one grain include tunnelling.", "Tunnelling isn't calculated again for the mean values without four-phonon scattering and with one isotope of each element, but is held at 0.13 W/(m K).", "By the fitted force constants, the lowest optical mode at Γ is 90 cm⁻¹, moving the atoms mostly along b, with 67% of its kinetic energy on As (37% on As1 and 30% on As2), 17% on Ca (13% on Ca2) and 16% on Mn; and the lowest mode of the waves that double the cell, at q = (1, 0, 1/2) ≡ (0, 1, 1/2), is 46 cm⁻¹, with 51% of its kinetic energy on As (38% on As1 and 13% on As2), 34% on Ca (23% on Ca2 and 10% on Ca1) and 15% on Mn. A mode can be low because its atoms are heavy, so these shares needn't show which atom is held most loosely.", "A separate calculation of its harmonic spectrum, by frozen waves, found no imaginary mode at its own wavevectors.", "The remaining notes are on the crystal's structure and ground state.", "Without a U, the gap in r²SCAN of a compound with moments on an open d shell can be several times too narrow."]}, "run_times": {"this_property": ["Drawing of randomly displaced supercells: 1 s on 4 vCPUs (Intel Xeon).", "r²SCAN single point, 74 runs (spin-polarised): from 21 s (60 atoms, 4 k-points) to 1.9 min (60 atoms, 18 k-points) on 16 vCPUs (AMD EPYC), summing to 67 min.", "PBEsol+U single point (20 atoms, 24 k-points, spin-polarised): 35 s on 4 vCPUs (AMD EPYC).", "PBEsol+U single point (20 atoms, 90 k-points, spin-polarised): 24 s on 16 vCPUs (AMD EPYC).", "PBEsol+U relaxation (20 atoms, 24 k-points, spin-polarised, 5 steps): 17 s on 16 vCPUs (AMD EPYC).", "PBEsol+U single point with band energies, 3 runs (20 atoms, 90 k-points, spin-polarised): from 34 s (bands at 20 k-points) to 70 s (bands at 76 k-points) on 16 vCPUs (AMD EPYC), summing to 2.3 min.", "PBEsol+U DFPT permittivity and Born charges with their ground state (20 atoms, 54 k-points, further k-points of its own for the field's response, spin-polarised): 2.0 min on 16 vCPUs (AMD EPYC).", "phono3py and FourPhonon, phonon Boltzmann transport with three-phonon scattering and randomly sampled four-phonon processes, after a fit of force constants to given forces (10 atoms, 810 three-phonon q-points): 3.4 min on 16 vCPUs (AMD EPYC).", "Together these used 20 vCPU-hours."]}}